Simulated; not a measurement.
{"material": "amorphous Si₅₆La₃₆Al₈ oxynitride with 15% N", "nominal_atomic_percent": {"Al": 3.01, "La": 13.56, "N": 9.35, "O": 52.99, "Si": 21.09}, "how_its_cells_were_made": "The learned potential PET-MAD-S 1.6 cooled 6 melts of about 100 atoms (starting temperature 3600 to 4200 K) at 80 to 93 K/ps, with its pressure corrected to DFT's, to 45% of their starting temperature, and then to 300 K in a few ps. VASP, in r²SCAN+rVV10 without spin, then relaxed each glass's atoms and volume at 0 K. Springs kept the hot anions from pairing. So fast a quench leaves more disorder than a real glass has, and the composition may really crystallise or unmix.", "cell": "Number 5 of 6. One cell's values scatter about the glass's.", "atoms_in_the_cell": {"Al": 3, "La": 14, "N": 9, "O": 54, "Si": 21}, "structure": {"method": "A learned potential's quench, last relaxed in r²SCAN+rVV10 by our DFT code.", "cubic_cell_side_angstrom": 11.084, "positions_angstrom": {"Al": [[8.17, 8.65, 1.17], [6.76, 1.27, 8.54], [7.93, 4.53, 8.27]], "La": [[3.72, 9.03, 7.6], [1.39, 8.71, 3.25], [0.41, 1.23, 2.92], [10.59, 10.19, 10.8], [10.74, 3.17, 10.16], [10.6, 7.65, 7.47], [6.01, 3.65, 10.7], [6.48, 10.9, 5.73], [5.14, 2.28, 3.04], [4.64, 6.18, 4.23], [3.1, 0.1, 0.2], [11.0, 3.38, 6.45], [9.39, 5.95, 1.74], [4.82, 3.33, 6.75]], "N": [[7.03, 5.27, 6.78], [5.34, 10.97, 1.72], [5.13, 6.43, 10.51], [7.05, 1.94, 1.27], [1.91, 4.46, 1.97], [2.49, 6.9, 0.42], [7.65, 6.23, 4.1], [2.4, 0.56, 7.15], [9.22, 9.68, 8.5]], "O": [[9.93, 1.69, 1.1], [10.35, 10.23, 3.44], [5.28, 7.0, 7.92], [10.0, 1.78, 4.73], [8.82, 3.26, 2.88], [1.23, 2.67, 8.31], [9.64, 4.29, 8.16], [8.62, 3.93, 0.43], [6.08, 4.11, 4.63], [7.34, 7.03, 0.91], [0.12, 5.3, 0.17], [3.7, 4.01, 3.87], [4.03, 1.58, 5.02], [1.3, 0.26, 9.58], [9.72, 8.22, 0.58], [2.93, 6.75, 8.85], [4.57, 4.48, 8.82], [7.03, 3.04, 8.68], [8.16, 9.15, 5.04], [4.19, 3.22, 0.89], [0.48, 6.73, 2.26], [0.62, 7.93, 9.57], [2.88, 7.59, 5.91], [1.64, 10.99, 4.97], [7.86, 10.32, 0.84], [3.58, 9.24, 3.09], [6.12, 8.64, 3.27], [6.37, 0.67, 10.18], [1.08, 9.29, 7.05], [7.45, 5.64, 9.62], [10.68, 0.42, 6.93], [3.01, 9.08, 9.9], [1.2, 10.41, 1.44], [6.39, 9.69, 7.82], [3.39, 5.11, 6.37], [3.57, 1.53, 9.42], [5.54, 1.23, 7.3], [7.95, 7.6, 7.6], [6.18, 7.72, 5.62], [2.04, 5.89, 4.29], [0.78, 5.8, 6.64], [2.71, 1.81, 2.34], [7.18, 8.35, 9.91], [1.11, 3.37, 4.39], [8.09, 0.81, 7.4], [4.18, 10.2, 5.68], [9.75, 1.09, 9.38], [8.6, 8.27, 2.94], [10.58, 8.11, 4.91], [8.63, 3.83, 5.31], [1.63, 2.48, 0.13], [7.29, 1.6, 4.38], [4.54, 6.09, 2.05], [4.78, 8.5, 0.96]], "Si": [[1.01, 10.8, 6.58], [4.4, 6.05, 8.99], [1.29, 5.85, 1.15], [6.63, 6.89, 6.97], [6.67, 0.37, 0.71], [6.8, 6.87, 10.46], [7.29, 7.89, 4.2], [9.45, 0.23, 8.06], [8.64, 2.48, 4.33], [7.4, 4.92, 5.13], [2.2, 6.12, 5.96], [7.68, 9.01, 8.49], [3.18, 0.38, 5.63], [4.2, 6.97, 0.78], [2.61, 3.06, 1.25], [2.15, 1.35, 8.7], [8.59, 2.59, 1.37], [4.97, 9.41, 2.31], [2.15, 4.35, 3.66], [9.55, 9.05, 4.12], [2.14, 7.72, 10.01]]}}, "density": {"method": "The volume that VASP's r²SCAN+rVV10 gave after the learned potential's quench.", "known_error": "It was 4% from the measured density (root mean square) in 45 oxide glasses and dense films.", "g_per_cm3": 4.4}, "thermal_conductivity": {"method": "Calculated by the harmonic theory of Allen and Feldman, in r²SCAN+rVV10 without spin, by our plane-wave PAW DFT code. That relaxed the cell's atoms again at its volume, to 0.003 eV/Å, and found its force constants by perturbation theory, at 500 eV and Γ. They were interpolated to 4×4×4 wavevectors, with the long-ranged forces of the Born charges. A mode's diffusivity sums its couplings to the others by the heat flux, and we gave that sum's delta function a Gaussian's standard deviation of 1.3 meV, which is four spacings of the lower half of the modes. The modes have Bose–Einstein statistics, and the structure is frozen at every temperature. Anharmonicity, the long free paths of sound waves, any electrons' heat and a film's interfaces are left out.", "known_error": "It usually reads low, and it failed its check on films. For about 55 bulk oxide glasses at room temperature, it gave a median 0.8 of the measured value, and 0.65 to 1.1 for eight in ten. About a quarter of those were measured as diffusivities, which we multiplied by our own heat capacities. For 19 oxide and nitride films the median was 0.8 too, but that range was 0.5 to 1.6, and it predicted the changes between one laboratory's films no better than assuming none. In–Zn and In–Ga–Zn oxides read 0.45 to 0.75, and no oxide of Hf or Zr could be checked. Other temperatures are nearly unchecked, and the cold values can be much lower still, as Si₃N₄'s was at 100 K.", "at_300_k_w_per_m_k": 0.718, "along_x_y_and_z_at_300_k_w_per_m_k": [0.651, 0.712, 0.792], "by_temperature_w_per_m_k": {"100 K": 0.369, "150 K": 0.505, "200 K": 0.6, "250 K": 0.668, "300 K": 0.718, "400 K": 0.786, "500 K": 0.828, "600 K": 0.855}}, "dielectric_response": {"method": "Perturbation theory in r²SCAN+rVV10 by our DFT code, on a shifted 2×2×2 mesh, with the ions' part from the harmonic modes at Γ. One soft mode can dominate that part in a cell.", "known_error": "These weren't themselves checked against measurements. In 356 oxide cells both constants were a median 2% above those of a method in VASP, whose static constant erred by about 25% against measured oxides. That one was 1.6 to 1.8 times too high for five of nine films with much La or Zr, and only 0.4 to 0.6 of the four highest measured constants, those of Nb₂O₅, SrTa₂O₆, LaLuO₃ and a bismuth borate.", "electronic_dielectric_constant": 3.38, "static_dielectric_constant": 14.7, "mean_born_charges_e": {"Al": 2.82, "La": 4.06, "N": -2.33, "O": -2.06, "Si": 3.2}}, "run_times": ["r²SCAN+rVV10 relaxation, perturbation theory with a field and Allen–Feldman sums in our DFT code (101 atoms): 547 s on 16 vCPUs (AMD EPYC)."]}